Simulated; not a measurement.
{"formula": "CaSn(PO4)2", "space_group": "C2/m", "property": "phonon spectrum", "method": {"name": "harmonic phonons by finite displacements in r²SCAN", "program": "Our DFT code for the forces and phonopy 4.13 for the interpolation, with our own scripts for the force constants and sums", "known_error": "In our tests of r²SCAN, 11 of 136 crystals with a measured structure had an imaginary mode, and in 7 crystals whose lowest mode was at 20i to 73i cm⁻¹, VASP's lay within 9 cm⁻¹ of it."}, "notes": ["The force constants are from frozen waves at 9 distinct wavevectors, on a superlattice that is at least 10 Å across.", "The LO–TO splitting is from Born charges and ε∞ found by perturbation theory in our DFT code with r²SCAN.", "The optical frequencies at Γ are without the shift of the longitudinal modes.", "The zone's boundary is listed only where a wave doubles the cell.", "The dispersion's lines are in the reciprocal axes of the conventional cell, and run from Γ up to the wave that doubles the primitive cell. A point with * is interpolated, which is least sure for the lowest branches, and can make a real mode imaginary. At ζ = 0 the longitudinal modes have their shift for that direction.", "A negative frequency is an imaginary one.", "Wavevectors q are in the reciprocal axes of the conventional cell.", "The values leave out spin–orbit coupling.", "The remaining notes are on the crystal's structure and ground state.", "The gap in r²SCAN is typically 20 to 30% too narrow, by our tests."], "caution": "Some of these results are doubtful; see the notes after them.", "values": {"has_imaginary_modes": true, "most_imaginary_frequency_cm-1": -47, "most_imaginary_at": "q = (0, 0, 1/2)", "highest_frequency_cm-1": 1232, "optical_frequencies_at_gamma_cm-1": [22, 133, 149, 151, 158, 185, 212, 217, 229, 269, 270, 278, 301, 374, 386, 422, 433, 478, 487, 535, 540, 555, 560, 652, 668, 915, 937, 954, 957, 1029, 1048, 1152, 1219], "highest_longitudinal_frequency_at_gamma_cm-1": 1231, "frequencies_at_zone_boundary_cm-1": {"q = (0, 0, 1/2)": [-47, 63, 74, 97, 120, 134, 143, 160, 198, 208, 212, 222, 274, 283, 289, 302, 381, 404, 425, 443, 479, 486, 536, 539, 555, 561, 666, 685, 915, 937, 952, 961, 1028, 1054, 1223, 1227], "q = (1, 0, 1/2)": [-39, 80, 108, 134, 146, 170, 180, 180, 187, 207, 224, 255, 256, 269, 274, 299, 323, 357, 425, 455, 463, 504, 541, 560, 561, 566, 642, 681, 921, 944, 980, 983, 1059, 1118, 1171, 1190], "q = (1, 0, 0)": [35, 39, 99, 118, 146, 165, 171, 176, 214, 214, 230, 231, 254, 272, 291, 308, 316, 358, 431, 455, 456, 503, 544, 549, 560, 575, 655, 669, 922, 944, 978, 986, 1057, 1127, 1165, 1192], "q = (1/2, 1/2, 0)": [37, 90, 98, 144, 145, 159, 172, 202, 209, 220, 226, 250, 270, 286, 291, 315, 325, 367, 415, 425, 484, 498, 531, 552, 568, 581, 645, 668, 932, 948, 979, 992, 1045, 1121, 1176, 1180], "q = (1/2, 1/2, 1/2)": [83, 94, 125, 130, 150, 162, 173, 188, 207, 210, 242, 245, 266, 276, 297, 302, 322, 372, 416, 424, 488, 496, 532, 550, 560, 585, 658, 661, 933, 945, 990, 991, 1043, 1096, 1182, 1188]}, "dispersion_cm-1": {"(ζ, 0, 0)": {"ζ = 0": [0, 0, 0, 22, 133, 149, 151, 158, 193, 212, 217, 229, 270, 275, 301, 333, 374, 386, 422, 445, 478, 487, 540, 555, 560, 562, 653, 668, 915, 937, 954, 980, 1029, 1128, 1172, 1219], "ζ = 1/2*": [24, 55, 75, 111, 136, 142, 153, 171, 190, 216, 231, 235, 261, 271, 304, 306, 350, 368, 428, 453, 464, 498, 541, 551, 561, 569, 647, 674, 919, 940, 973, 982, 1038, 1130, 1167, 1206], "ζ = 1": [35, 39, 99, 118, 146, 165, 171, 176, 214, 214, 230, 231, 254, 272, 291, 308, 316, 358, 431, 455, 456, 503, 544, 549, 560, 575, 655, 669, 922, 944, 978, 986, 1057, 1127, 1165, 1192]}, "(0, ζ, 0)": {"ζ = 0": [0, 0, 0, 70, 137, 149, 151, 158, 185, 217, 229, 230, 269, 278, 301, 347, 374, 386, 422, 433, 487, 487, 535, 540, 555, 566, 652, 668, 915, 954, 957, 1029, 1048, 1089, 1152, 1219], "ζ = 1/2*": [75, 85, 111, 143, 146, 159, 172, 186, 213, 222, 237, 253, 261, 274, 294, 312, 345, 352, 410, 430, 481, 498, 531, 555, 574, 576, 656, 656, 937, 943, 979, 1009, 1042, 1114, 1168, 1188], "ζ = 1": [35, 39, 99, 118, 146, 165, 171, 176, 214, 214, 230, 231, 254, 272, 291, 308, 316, 358, 431, 455, 456, 503, 544, 549, 560, 575, 655, 669, 922, 944, 978, 986, 1057, 1127, 1165, 1192]}, "(0, 0, ζ)": {"ζ = 0": [0, 0, 0, 22, 133, 151, 151, 158, 208, 212, 217, 229, 269, 270, 301, 310, 374, 403, 422, 445, 478, 487, 536, 540, 555, 560, 668, 683, 915, 937, 954, 959, 1029, 1054, 1219, 1231], "ζ = 1/4*": [-30, 38, 47, 64, 132, 138, 155, 161, 200, 205, 219, 226, 270, 277, 300, 302, 378, 404, 423, 444, 479, 487, 536, 540, 555, 560, 667, 684, 915, 937, 953, 960, 1028, 1054, 1221, 1229], "ζ = 1/2": [-47, 63, 74, 97, 120, 134, 143, 160, 198, 208, 212, 222, 274, 283, 289, 302, 381, 404, 425, 443, 479, 486, 536, 539, 555, 561, 666, 685, 915, 937, 952, 961, 1028, 1054, 1223, 1227]}}, "density_of_states": {"bin_width_cm-1": 100, "percent_of_modes": [7, 16, 18, 8, 10, 12, 6, 0, 0, 11, 4, 6, 1], "percent_imaginary": 0.3}, "mean_frequency_cm-1": null, "zero_point_energy_meV_per_atom": null, "vibrational_entropy_J_per_K_mol_atoms": null, "isochoric_heat_capacity_J_per_K_mol_atoms": null}, "structure": {"cell": {"a": 7.995, "b": 5.278, "c": 7.177, "beta": 91.45}, "sites": [["Ca", "2a", 0, 0, 0], ["Sn", "2c", 0, 0, 0.5], ["P", "4i", 0.3613, 0, 0.7274], ["O", "4i", 0.247, 0, 0.5527], ["O", "4i", 0.2791, 0, 0.9124], ["O", "8j", 0.0257, 0.2588, 0.2861]], "relaxed_in": "r²SCAN", "starting_structure": "a calculated one, made by putting other elements into a structure from the Materials Project or the Crystallography Open Database and relaxing it with the learned potential PET-OMat"}, "ground_state": {"method": "r²SCAN", "program": "our DFT code", "energy_above_hull_meV_per_atom": 2, "magnetic_order": "none"}, "notes_on_the_results": {"notes": ["There are imaginary modes at 3 of the 9 wavevectors that were calculated. The lowest calculated mode is 47i cm⁻¹ at q = (0, 0, 1/2). It has 52% of its kinetic energy on O and 48% on Ca. Ca moves furthest. So the crystal would distort at 0 K, unless zero-point motion prevents it. Heat can make such a structure stable, which harmonic phonons can't show.", "The sums over the modes don't count as values, since they need every mode to be real. With every imaginary mode, which is 0.3% of all, taken as a real one of the same size, the sums over the zone give a mean frequency of 485 cm⁻¹, a zero-point energy of 90.2 meV per atom, and at 298 K an entropy of 16.9 and a heat capacity of 16.4 J/(K·mol of atoms). The lowest gap in the spectrum runs from 404 to 410 cm⁻¹."]}, "run_times": {"this_property": ["Our DFT code, r²SCAN single point, 27 runs (12 atoms, 96 k-points): 12 to 18 s each on 4 vCPUs (AMD EPYC), summing to 6.8 min.", "Our DFT code, r²SCAN single point, 115 runs: from 6 s (24 atoms, 48 k-points) to 31 s (48 atoms, 24 k-points) on 16 vCPUs, summing to 26 min.", "Our DFT code, r²SCAN DFPT permittivity and Born charges with their ground state (12 atoms, 60 k-points, further k-points of its own for the field's response): 7 s on 16 vCPUs (AMD EPYC).", "phonopy, phonon spectrum and thermal properties from given force constants (12 atoms): 4 s on 4 vCPUs (AMD EPYC).", "phonopy, phonon density of states from given force constants (12 atoms): 2 s on 4 vCPUs (AMD EPYC).", "phonopy, phonon dispersion from given force constants (12 atoms): 2 s on 4 vCPUs (AMD EPYC).", "Together these used 7.5 vCPU-hours."]}}